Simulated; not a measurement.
{"property": "capture of carriers at a defect's level", "host": "zinc-blende AlAs", "formula": "AlAs", "space_group": "F-43m", "defect": "Al on a site of As", "symbol": "Al_As", "level": "(-1/-2)", "series": ["Capture at the levels of Al_As in zinc-blende AlAs", "Capture at the (-1/-2) level of Al_As in zinc-blende AlAs, alone and with a neighbouring defect", "Capture at the (-1/-2) level of defects on a site of As in zinc-blende AlAs", "Capture at the (-1/-2) level of Al on an anion's site, in several hosts"], "method": "Every value is calculated by DFT, and not measured, in our plane-wave PAW DFT code. Each is under its method's name: the screened hybrid HSE06; DD-r²SCAN, which is r²SCAN with a share of 1/ε∞ = 0.121 of unscreened exact exchange; the middle-range hybrid HISS; or plain r²SCAN, whose gap is too narrow. The cell has 216 sites, on r²SCAN's lattice, with a shifted 2×2×2 k-mesh and smooth cutoffs centred on 300 eV (HSE06 and HISS) and 360 eV (DD-r²SCAN and r²SCAN). The defect's runs and the band edges take large frozen cores for As. Each charge's start came from a search of many sites, shapes and spins in r²SCAN and HSE06. HSE06 relaxed those starts. To find two states that a downhill path joins, one charge's structure is then given the other charge and relaxed. Each method relaxed both states at those spins, and followed each along the line through the minima, with closed shells kept unpolarised. Lower electronic states were searched for at both minima's structures, and not at the other points. The points take a looser SCF tolerance than the default, which moved a test's energy by under 0.2 meV. Where the carrier leaves its orbital on the defect, the difference of the two curves is extended as a straight line. Levels have Kumagai and Oba's correction (Phys. Rev. B 89, 195205), and count from that method's own band edges. The ions beyond the cell are added, as a second vibration that a point charge displaces, to the relaxation energies, Huang–Rhys factors, light, barriers and cross-sections. Cross-sections follow Alkauskas, Yan and Van de Walle (Phys. Rev. B 90, 075202), on each method's anharmonic curves. All take HSE06's electron–phonon coupling with the bands within 26 meV of the edge, uncorrected for the cell's charge, and a point charge's Sommerfeld factor at HSE06's harmonic mean mass. That analysis is by our own code. There is no spin–orbit coupling, dispersion term, vibrational entropy or narrowing of the gap by vibrations.", "lab_check": {"result": "This kind missed most of the marks that were set before it was compared with measurements. Only its levels passed. The figures are HSE06's, mostly for Si, Ge and GaN, and no gate oxide or silicon nitride was checked.", "levels": "Passed in HSE06 and DD-r²SCAN, and missed in the other two. 55 of 57 were found, and missed by 0.13 eV on average (10% of the gap), and by up to 0.67. DD-r²SCAN's missed by 0.13, HISS's by 0.18 and r²SCAN's by 0.28. Differences within a host missed by 0.14 eV, which is 90% of their mean size, though those over 0.2 eV had the right sign in 93% of pairs. The only three in oxides (Ga₂O₃ and ZnO) were all about 0.4 eV too shallow (34 to 71% of their depth). HSE06's gaps of GaN and AlN are 8% too narrow, and the other hybrids' 5 to 16% too wide. Oxides' gaps may be further off.", "relaxation_energies": "Missed. 20 were too large by 0.17 eV on average (53% of the measured mean), as an offset and not a factor, and the other hybrids' were larger still. In GaN about 0.07 eV of that comes from how the measured ones are defined. Changes within a host were good to 28%, and those over 0.1 eV had the right sign in 96% of pairs. Ten phonon energies were 37% too low, largely as they leave out the ions beyond the cell.", "light": "Missed. All 16 energies were too low, by 0.45 eV on average (17%; DD-r²SCAN's missed by 12% and HISS's by 11%) and by up to 1.3 in ZnO, though changes over 0.2 eV within a host all had the right sign. Ten widths in GaN were within 11% on average, but their order was unreliable.", "cross_sections": "Missed badly. 30 of 44 got a value. The 16 that release under three times their relaxation energy were off by a median factor of 10, and by up to 10⁵. The other 14 were off by a median factor of about 6,000, and by up to 10¹⁰ or more, nearly all too low, as were all 7 at attractive centres.", "barriers": "Missed. The cross-sections' own had a value for only 11, which missed by 0.02 eV on average, or as much as their size. Of the 16 classical barriers on the curves, 8 were under 0.1 eV, and the rest were 0.12 to 2.3 eV. So a high barrier or a small cross-section here doesn't show that the real capture is slow."}, "known_error": "A random sample, of 69 levels of 25 defects, was repeated in HSE06 in a cell about twice as large, at one k-point. In gaps over 2 eV the levels moved by 0.3% of the gap on average, the relaxation energies by 1.5% of their mean and the barriers by 5% of theirs. In narrower gaps those were 1.3%, 7% and 27%, the last mostly in a few cases. Cross-sections typically moved under twofold, but at worst by over 10⁵ (in Ge). By the later, fuller set of those repeats, about one in nine distances between the minima, and one in seven Huang–Rhys factors, moved by 10% or more. Searching 26 crossings in all coordinates changed their barriers by about 20% of their mean, and lowered 5 by over 0.1 eV. In a small cell, VASP's HSE06 repeated 172 sums of the two relaxation energies to 0.3% of their mean in the wider gaps, and to 0.5% in the narrower. In one more it ended in another electronic state, and was 55% higher. A barrier that rests on an extended curve is rough. Searching 47 defects again, with three times the random moves, found a state that was over 0.1 eV lower at 5 of their 154 stable charges (3%), all in oxides.", "definitions": "Q is the mass-weighted distance along the straight line from the higher charge's minimum (x = 0) to the lower's (x = 1). A charge's relaxation energy is its energy at the other's structure above its own minimum. Its phonon energy is from the cell's curvature along Q about that minimum, and its Huang–Rhys factor counts the phonons in its relaxation. A barrier on the curves is the least classical energy at which the two states meet, with the carrier at its band's edge. Tunnelling or a crossing off the line can make a real activation energy far lower, and a repulsive centre's field adds to it. Marcus's is (released − λ)²/4λ, for the mean relaxation energy λ, where the two are within twofold. A capture is inverted if it releases more than the final charge's relaxation energy. Light's energies are vertical ones, between the level and that band's edge. They're given where they lie in the gap and both charges keep the carrier on the defect, and don't show that it glows. A width is at half height, for a Gaussian. It takes one vibration along the line for all those in the cell, and so is narrower than they would give wherever soft and stiff ones both take part. A cross-section is for direct capture by many phonons alone, into one final structure, and is the coefficient over √(3kT/m), with the density-of-states mass. It leaves out capture through excited or hydrogen-like states, other vibrations, Auger capture and light, so a real one can be far larger. The carrier is taken to be in its band, though many oxides trap holes by themselves. A host's atom between the sites, with an empty site beside it, has sometimes just swung aside by about 1 Å, with its bonds whole. A small v is a vacancy.", "notes_with_values_in_HSE06_unless_they_name_another_method": ["Some of these results are doubtful; see the notes after them."], "band_gap_eV": {"HSE06": 2.08, "DD-r²SCAN": 2.35, "HISS": 2.38, "r²SCAN": 1.81}, "level_above_valence_band_eV": {"HSE06": 1.59, "DD-r²SCAN": 1.75, "HISS": 1.85, "r²SCAN": 1.44}, "distance_between_the_minima_u½Å": {"HSE06": 2.62, "DD-r²SCAN": 2.5, "HISS": 1.92, "r²SCAN": 2.36}, "longest_move_of_an_atom_Å": {"HSE06": 0.15, "DD-r²SCAN": 0.14, "HISS": 0.1, "r²SCAN": 0.12}, "part_of_each_relaxation_energy_from_ions_beyond_the_cell_eV": 0.03, "states": [{"charge": -1, "net_spin_μB": 1, "structure_in_HSE06": "One Al lies on a 4-fold site of As, with 4 Al at 2.46 to 2.55 Å.", "relaxation_energy_eV": {"HSE06": 0.27, "DD-r²SCAN": 0.27, "HISS": 0.3, "r²SCAN": 0.24}, "phonon_energy_meV": {"HSE06": 18, "DD-r²SCAN": 19, "HISS": 24, "r²SCAN": 18}, "Huang_Rhys_factor": {"HSE06": 14.0, "DD-r²SCAN": 13.0, "HISS": 12.0, "r²SCAN": 12.0}}, {"charge": -2, "net_spin_μB": 0, "structure_in_HSE06": "One Al lies on a 4-fold site of As, with 4 Al at 2.44 Å.", "relaxation_energy_eV": {"HSE06": 0.28, "DD-r²SCAN": 0.28, "HISS": 0.32, "r²SCAN": 0.23}, "phonon_energy_meV": {"HSE06": 17, "DD-r²SCAN": 18, "HISS": 27, "r²SCAN": 17}, "Huang_Rhys_factor": {"HSE06": 15.0, "DD-r²SCAN": 14.0, "HISS": 11.0, "r²SCAN": 12.0}}], "electron_capture": {"reaction": "Al_As(-1) + e⁻ → Al_As(-2)", "centre": "repulsive", "energy_released_eV": {"HSE06": 0.49, "DD-r²SCAN": 0.6, "HISS": 0.53, "r²SCAN": 0.37}, "barrier_on_the_curves_eV": {"HSE06": 0.04, "DD-r²SCAN": 0.09, "HISS": 0.03, "r²SCAN": 0.03}, "Marcus's_barrier_eV": {"HSE06": 0.04, "DD-r²SCAN": 0.09, "HISS": 0.04, "r²SCAN": 0.02}, "emitted_light_eV": {"HSE06": 0.21, "DD-r²SCAN": 0.31, "HISS": 0.21, "r²SCAN": 0.15}, "its_width_at_0_K_eV": {"DD-r²SCAN": 0.18}, "absorbed_light_that_frees_the_carrier_eV": {"HSE06": 0.76, "DD-r²SCAN": 0.86, "HISS": 0.83, "r²SCAN": 0.61}, "doubts_on_the_cross_section": "The coupling along the line is very weak, as it is where symmetry forbids it, so other vibrations, or a band just past the edge, may carry the capture. With the coupling at Al_As(-2) instead, HSE06 gives 1.2e-20 cm², though that coupling may be another orbital's.", "direct_multiphonon_cross_section_at_300_K_cm²": {"HSE06": 7.7e-22, "DD-r²SCAN": 2.8e-22, "HISS": 4.5e-22, "r²SCAN": 9.5e-22}, "its_range_among_the_hybrids_in_decades": 0.4, "in_HSE06": {"coupling_eV_per_u½Å": 0.0002, "coupling_taken_at": "Al_As(-1)", "Sommerfeld_factor_at_300_K": 0.018, "coefficient_at_300_K_cm³_per_s": 1.5e-14, "cross_section_cm²": {"150 K": 1e-22, "450 K": 1.7e-21}, "its_activation_energy_near_300_K_eV": 0.06}}, "hole_capture": {"reaction": "Al_As(-2) + h⁺ → Al_As(-1)", "centre": "attractive", "energy_released_eV": {"HSE06": 1.59, "DD-r²SCAN": 1.75, "HISS": 1.85, "r²SCAN": 1.44}, "barrier_rests_on_an_extended_curve_in": "HSE06, DD-r²SCAN, HISS and r²SCAN", "barrier_on_the_curves_eV": {"HISS": "over 2.5"}, "Marcus's_barrier_eV": {"HSE06": 1.59, "DD-r²SCAN": 1.98, "HISS": 1.93, "r²SCAN": 1.56}, "emitted_light_eV": {"HSE06": 1.32, "DD-r²SCAN": 1.48, "HISS": 1.55, "r²SCAN": 1.2}, "its_width_at_0_K_eV": {"HISS": 0.21, "r²SCAN": 0.17}, "absorbed_light_that_frees_the_carrier_eV": {"HSE06": 1.87, "DD-r²SCAN": 2.03, "HISS": 2.17, "r²SCAN": 1.66}, "doubts_on_the_cross_section": "In HSE06 the capture releases over three times its relaxation energy, where one vibration gives far too little, and other routes usually take over. An attractive centre often captures much faster through its hydrogen-like states.", "direct_multiphonon_cross_section_at_300_K_cm²": {"HSE06": "under 1e-24", "DD-r²SCAN": "under 1e-24", "HISS": "under 1e-24", "r²SCAN": "under 1e-24"}, "in_HSE06": {"coupling_eV_per_u½Å": 0.007, "coupling_taken_at": "Al_As(-1)", "Sommerfeld_factor_at_300_K": 16.0}}, "agreement_between_methods": {"the_level_lies": {"in the gap's upper half": "HSE06, DD-r²SCAN, HISS and r²SCAN"}, "the_lower_barrier_on_the_curves_is": {"the electron's": "HSE06, DD-r²SCAN, HISS and r²SCAN"}, "the_electron's_capture_is": {"inverted": "HSE06, DD-r²SCAN, HISS and r²SCAN"}, "the_hole's_capture_is": {"inverted": "HSE06, DD-r²SCAN, HISS and r²SCAN"}, "range_of_λ_among_the_hybrids_as_percent_of_its_mean": 12}, "atoms_in_HSE06": {"orbital_that_takes_the_carrier": "By Löwdin's projections at x = 0.5 and one k-point, which can make like atoms differ, it has 31% on Al1 (mostly p), 17% on Al5 (mostly p) and 16% on Al4 (mostly p), and 3% on the half of the atoms that is furthest from the defect.", "bonds_and_near_distances_that_change_most_Å_from_-1_to_-2": ["Al5–Al1 2.552 → 2.444", "Al4–Al1 2.547 → 2.444", "As2–Al7 2.466 → 2.425", "As1–Al6 2.466 → 2.425", "Al5–As4 2.451 → 2.489", "Al4–As3 2.452 → 2.489"], "columns": "atom | place at x = 0, in Å from the defect's middle | move to x = 1, in Å | moments at x = 0 and 1, in μB", "nearest_atoms": ["Al1 | 0.00 0.00 0.00 | 0.00 0.00 -0.12 | 0.28 0.00", "Al2 | 1.46 -1.46 1.34 | -0.05 0.05 -0.05 | 0.01 0.00", "Al3 | -1.46 1.47 1.34 | 0.05 -0.06 -0.05 | 0.02 0.00", "Al4 | -1.36 -1.36 -1.66 | -0.05 -0.04 0.13 | 0.16 0.00", "Al5 | 1.37 1.37 -1.66 | 0.05 0.04 0.13 | 0.17 0.00", "As1 | -2.78 -2.78 -0.15 | -0.09 -0.09 0.01 | 0.06 0.00", "As2 | 2.78 2.78 -0.14 | 0.09 0.09 0.01 | 0.06 0.00", "As3 | 0.03 -2.87 -3.01 | -0.04 0.01 0.02 | 0.01 0.00", "As4 | -0.03 2.88 -3.01 | 0.04 -0.01 0.02 | 0.02 0.00", "Al6 | -4.23 -4.23 -1.52 | -0.05 -0.05 0.00 | 0.02 0.00", "Al7 | 4.23 4.23 -1.52 | 0.05 0.05 0.00 | 0.02 0.00"]}, "curves_in_HSE06": {"columns": "x | Q in u½Å | the cell's energy in eV above its own minimum, of Al_As(-1) | of Al_As(-2). Brackets mark a point that the curve leaves out, as one charge's electrons are changing their state there or before it, and a dash one that wasn't obtained.", "points": ["-3.36 | -8.80 | 2.523 | (3.532)", "-2.39 | -6.27 | 1.376 | (2.544)", "-1.54 | -4.04 | 0.592 | 1.551", "-0.74 | -1.95 | 0.141 | 0.755", "0.00 | 0.00 | 0.000 | 0.250", "0.25 | 0.66 | 0.016 | 0.141", "0.50 | 1.31 | 0.062 | 0.062", "0.75 | 1.97 | 0.140 | 0.016", "1.00 | 2.62 | (0.242) | 0.000", "1.75 | 4.58 | (0.468) | 0.135", "2.59 | 6.78 | – | 0.581", "3.51 | 9.20 | – | 1.368", "4.57 | 11.99 | – | 2.561"]}, "host_crystal": {"primitive_cell_Å": ["2.8394 -2.8394 0.0000", "-2.8394 0.0000 -2.8393", "2.8394 2.8394 0.0000"], "supercell_matrix": [[-3, -6, -3], [-3, 0, 3], [-3, 0, -3]], "nearest_image_Å": 17, "means_over_directions_in_r²SCAN": {"optical_permittivity": 8.26, "static_permittivity": 10.3, "mean_longitudinal_optical_phonon_meV": 49}, "masses_of_one_band_and_valley_in_HSE06": {"electron": {"density_of_states": 0.35, "harmonic_mean": 0.31}, "hole": {"density_of_states": 0.94, "harmonic_mean": 0.25}}}, "notes_on_the_results": {"notes_with_values_in_HSE06_unless_they_name_another_method": ["In HSE06 and DD-r²SCAN the carrier changes its orbital on the defect between the minima. The curves keep to one orbital, so barriers beyond that change are less sure."]}, "run_times": ["HSE06 relaxation and search for lower electronic states in our DFT code, 3 runs (216 atoms): 25 to 36 s each on one H100.", "HSE06 in our DFT code: both charges' relaxations, the points of both curves, and the searches for lower electronic states (216 atoms): 325 s on one H100.", "HSE06 relaxation of the perfect supercell, and band edges in the primitive cell, in our DFT code (216 atoms): 13 s on one H100.", "HSE06 electron–phonon couplings with the band edges in our DFT code (216 atoms): 194 s on one H100.", "DD-r²SCAN in our DFT code: both charges' relaxations, the points of both curves, and the searches for lower electronic states (216 atoms): 643 s on one H100.", "DD-r²SCAN relaxation of the perfect supercell, and band edges in the primitive cell, in our DFT code (216 atoms): 24 s on one H100.", "HISS in our DFT code: both charges' relaxations, the points of both curves, and the searches for lower electronic states (216 atoms): 402 s on one H100.", "HISS relaxation of the perfect supercell, and band edges in the primitive cell, in our DFT code (216 atoms): 28 s on one H100.", "r²SCAN in our DFT code: both charges' relaxations, the points of both curves, and the searches for lower electronic states (216 atoms): 3,619 s on 32 vCPUs (AMD EPYC 9755).", "r²SCAN relaxation of the perfect supercell, and band edges in the primitive cell, in our DFT code (216 atoms): 75 s on 32 vCPUs (Intel Xeon)."]}